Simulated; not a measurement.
{"material": "VPt₃ on ZnO(10-10)", "family": "contacts to zinc oxide and gallium oxide", "design": {"semiconductor": "ZnO", "face": "(10-10)", "contact": "VPt3"}, "name": "VPt₃ on ZnO(10-10)", "semiconductor": "ZnO", "semiconductor_face": "(10-10)", "contact": "VPt3", "contact_structure": "relaxed from COD 2311011", "contact_space_group": "I4/mmm", "spin": "none, so any magnetic order is left out", "terminating_element": null, "segregated_element": null, "method": "Periodic cells of alternating semiconductor and contact, each with two interfaces and its own orientation of the contact, which takes the strain. The learned potential PET-MAD chose each cell's endings and arrangement. Our DFT code then relaxed all but the semiconductor's middle in r²SCAN (PAW, 480 eV). A barrier joins r²SCAN's Fermi level to the bulk's HSE06 band edges through the electrostatic potential in that middle, with spin–orbit coupling in the valence edge. It and the interface energy are means of the cell's two interfaces. The interface energy is against the bulk semiconductor and the strained contact, whose strain energy is the learned potential's, at the chemical potentials given, which are in the middle of any range that is left free, and against the pure element for any added atoms. That with no reservoir has each cell at the potentials that favour it least, of those that the two crystals allow. A relaxation has settled once its forces are under 0.12 eV/Å and the next step promises under 0.03 eV, or once they are under 0.35 eV/Å and two steps have gained under 0.03 eV.", "check_against_measurements": {"summary": "This method failed its comparison with measurements on such contacts. Against published electron barriers of 28 contacts on ZnO and β-Ga₂O₃, it was 0.57 eV off (root mean square), and 0.28 eV too low on average. The difference between two contacts was 0.75 eV off, which is worse than the 0.25 eV of predicting none, as it makes barriers vary with the metal far more than measured ones do. Compounds and interface energies are unchecked. That comparison came before the search was made to favour stoichiometric faces, and a rerun of most of its cases was still worse than predicting none. The calculated gaps of ZnO and β-Ga₂O₃ are only 2.50 and 4.19 eV, against a measured 3.35 (as quoted in Allen's thesis, University of Canterbury, 2008) and 4.88 (as quoted by Mock et al., Physical Review B 96, 245205, 2017), so hole barriers are probably too low. So these values are this method's, and aren't known to be a real contact's.", "properties": {}}, "notes": ["with one cell, the barrier is that of the arrangement found, and another search could give a different one", "every interface is clean and at 0 K; the search lets the outer 3 to 4 Å of each crystal mix, which for a reactive metal can take up most or all of the contact, as that may be only 11 Å thick", "the search is short and can miss the lowest arrangement, and the barriers have no image lowering or band bending", "the k-mesh is shifted to leave out the zone's centre, so states at a band's very edge aren't sampled; a negative barrier means that the Fermi level lies in the band, and its size is rough", "VASP supplied the band edges' small steps from the k-mesh to the true extrema, and the spin–orbit shift", "in choosing the cells, any more or less O than a stoichiometric face has was priced at whichever end of the semiconductor's range of chemical potentials favours it least"], "caution": "Some of these results are doubtful; see the notes after them.", "electron_barrier_eV": -0.24, "hole_barrier_eV": 2.74, "hse06_band_gap_eV": 2.5, "interface_energy_J_per_m2": 1.2, "interface_energy_with_no_reservoir_J_per_m2": 1.3, "values_are": "means over the cells", "cells_without_a_result": 0, "barrier_standard_error_eV": 0.27, "barrier_standard_error_is": "from the 0.27 eV by which such a contact's cells usually scatter", "chemical_potentials_against_the_elements_eV": {"Zn": -1.64, "O": -1.64, "V": -0.98, "Pt": -0.33}, "cells": [{"contact_face": "(112)", "contact_strains_percent": [1.8, -4.4], "area_angstrom2": 50.8, "formula": "O48Pt34V12Zn48", "electron_barrier_eV": -0.24, "hole_barrier_eV": 2.74, "interface_energy_J_per_m2": 1.2, "rough_electron_barriers_at_the_semiconductors_upper_and_lower_faces_from_the_field_in_its_middle_eV": [-0.34, -0.15], "k_mesh": [6, 4, 1], "largest_force_eV_per_angstrom": 0.111, "relaxation_settled": true, "thickest_mixed_layer_angstrom": 0.0, "contact_atoms": 46, "contact_atoms_over_3.6_angstrom_from_the_semiconductors": 31, "structure_from_the_learned_potential": {"lattice_angstrom": [[0.0, 5.226, 0.0], [-9.716, 0.0, 0.0], [-2.222, 0.356, 36.527]], "species": ["V", "Pt", "Pt", "Pt", "V", "Pt", "Pt", "Pt", "Pt", "Pt", "Pt", "Pt", "Pt", "Pt", "V", "V", "Zn", "Zn", "O", "O", "Zn", "O", "O", "O", "O", "Zn", "Zn", "Zn", "O", "Zn", "Zn", "O", "Zn", "O", "O", "O", "Zn", "O", "Zn", "Zn", "O", "O", "O", "Zn", "Zn", "Zn", "Zn", "O", "Zn", "O", "Zn", "O", "Zn", "O", "Zn", "O", "Zn", "O", "Zn", "O", "Zn", "O", "Zn", "O", "Zn", "O", "Zn", "O", "Zn", "O", "Zn", "O", "Zn", "O", "Zn", "O", "Zn", "O", "Zn", "O", "Zn", "O", "Zn", "O", "Zn", "O", "Zn", "O", "Zn", "O", "Zn", "O", "Zn", "O", "Zn", "Zn", "Zn", "O", "O", "O", "Zn", "O", "Zn", "O", "Zn", "O", "Zn", "O", "O", "Zn", "O", "Zn", "V", "V", "Pt", "Pt", "Pt", "Pt", "Pt", "Pt", "Pt", "Pt", "Pt", "V", "Pt", "V", "V", "V", "Pt", "Pt", "Pt", "Pt", "Pt", "Pt", "V", "V", "Pt", "Pt", "Pt", "Pt", "Pt", "Pt"], "cartesian_positions_angstrom": [[-7.7, 3.095, -16.535], [-7.735, 0.497, -16.551], [-2.897, 0.495, -16.536], [-0.469, 1.8, -16.647], [-2.85, 3.114, -16.477], [-0.397, 4.422, -16.603], [-5.268, 1.771, -16.55], [-5.351, 4.381, -16.466], [-8.749, 1.766, -14.393], [-3.642, 4.379, -14.344], [-1.249, 3.2, -14.319], [-8.461, 4.397, -14.254], [-3.57, 1.777, -14.206], [-6.218, 2.736, -14.18], [-1.278, 0.428, -13.792], [-6.63, 0.519, -13.038], [-4.708, 3.128, -12.238], [-8.066, 2.932, -12.201], [-5.226, 5.214, -12.148], [-1.28, 0.52, -12.087], [-2.029, 2.49, -12.107], [-7.673, 0.919, -11.759], [-1.672, 3.137, -10.339], [-4.837, 3.16, -10.3], [-8.117, 3.28, -10.296], [-1.587, 5.103, -10.234], [-4.885, 5.174, -10.18], [-8.08, 5.22, -10.077], [-3.218, 0.548, -9.388], [-0.018, 2.57, -9.375], [-6.486, 2.587, -9.357], [-0.026, 0.598, -9.31], [-3.264, 2.527, -9.302], [-6.436, 0.618, -9.233], [-0.009, 3.213, -7.523], [-6.482, 3.218, -7.496], [-3.234, 5.189, -7.453], [-3.24, 3.209, -7.489], [-0.007, 5.192, -7.414], [-6.467, 5.192, -7.368], [-1.63, 0.615, -6.543], [-4.83, 0.617, -6.528], [-8.108, 0.618, -6.527], [-8.106, 2.598, -6.543], [-1.614, 2.593, -6.532], [-4.867, 2.594, -6.528], [-4.855, -0.002, -4.641], [-4.859, 3.245, -4.684], [-1.622, 0.001, -4.649], [-1.618, 3.246, -4.689], [-8.099, -0.003, -4.64], [-8.098, 3.243, -4.693], [-6.478, 2.62, -3.74], [-6.478, 0.64, -3.74], [-3.239, 2.62, -3.74], [-3.239, 0.64, -3.74], [0.0, 2.62, -3.74], [0.0, 0.64, -3.74], [-3.239, 0.008, -1.87], [-3.239, 3.253, -1.87], [0.0, 0.008, -1.87], [0.0, 3.253, -1.87], [-6.478, 0.008, -1.87], [-6.478, 3.253, -1.87], [-4.858, 2.62, -0.935], [-4.858, 0.64, -0.935], [-1.619, 2.62, -0.935], [-1.619, 0.64, -0.935], [-8.097, 2.62, -0.935], [-8.097, 0.64, -0.935], [-1.619, 0.008, 0.935], [-1.619, 3.253, 0.935], [-8.097, 0.008, 0.935], [-8.097, 3.253, 0.935], [-4.858, 0.008, 0.935], [-4.858, 3.253, 0.935], [-3.239, 2.62, 1.87], [-3.239, 0.64, 1.87], [0.0, 2.62, 1.87], [0.0, 0.64, 1.87], [-6.478, 2.62, 1.87], [-6.478, 0.64, 1.87], [0.0, 0.008, 3.74], [0.0, 3.253, 3.74], [-6.478, 0.008, 3.74], [-6.478, 3.253, 3.74], [-3.239, 0.008, 3.74], [-3.239, 3.253, 3.74], [-1.613, 2.615, 4.615], [-1.625, 0.645, 4.664], [-8.096, 2.603, 4.641], [-8.088, 0.623, 4.692], [-4.868, 2.618, 4.655], [-4.861, 0.634, 4.706], [-8.012, 5.169, 6.525], [-1.674, 5.243, 6.508], [-4.882, 5.234, 6.563], [-1.57, 3.27, 6.501], [-8.081, 3.195, 6.542], [-4.921, 3.244, 6.58], [-3.226, 2.689, 7.286], [-9.701, 0.591, 7.343], [-9.705, 2.56, 7.393], [-3.262, 0.702, 7.445], [-6.503, 2.516, 7.506], [-6.468, 0.554, 7.605], [-0.02, 5.213, 9.124], [-2.81, 2.907, 9.257], [-6.959, 3.265, 9.304], [-3.416, 0.912, 9.403], [-9.721, 3.015, 9.394], [-6.239, 5.123, 9.511], [-1.571, 2.915, 10.451], [-8.175, 2.988, 10.564], [-1.465, 0.332, 11.062], [-8.393, 0.563, 11.09], [-4.158, 4.647, 11.136], [-5.725, 1.72, 11.125], [-0.037, 3.578, 12.61], [-2.362, 2.133, 12.945], [-7.502, 2.134, 13.18], [-4.912, 3.258, 13.236], [-7.288, 4.718, 13.286], [-4.895, 0.716, 13.233], [-2.59, 4.709, 13.37], [-0.115, 0.898, 13.301], [-8.226, 3.466, 15.43], [-3.399, 3.439, 15.478], [-3.353, 0.918, 15.455], [-8.224, 0.853, 15.476], [-0.889, 4.779, 15.438], [-5.766, 4.736, 15.493], [-0.933, 2.186, 15.413], [-5.845, 2.122, 15.514], [-6.638, 0.828, 17.779], [-1.76, 0.857, 17.735], [-1.803, 3.48, 17.674], [-6.671, 3.468, 17.758], [-9.089, 2.159, 17.726], [-4.247, 2.144, 17.722], [-9.075, 4.77, 17.736], [-4.23, 4.759, 17.728]]}, "structure_relaxed_in_r2scan": {"lattice_angstrom": [[0.0, 5.226, 0.0], [-9.716, 0.0, 0.0], [-2.284, 0.329, 36.501]], "species": ["V", "Pt", "Pt", "Pt", "V", "Pt", "Pt", "Pt", "Pt", "Pt", "Pt", "Pt", "Pt", "Pt", "V", "V", "Zn", "Zn", "O", "O", "Zn", "O", "O", "O", "O", "Zn", "Zn", "Zn", "O", "Zn", "Zn", "O", "Zn", "O", "O", "O", "Zn", "O", "Zn", "Zn", "O", "O", "O", "Zn", "Zn", "Zn", "Zn", "O", "Zn", "O", "Zn", "O", "Zn", "O", "Zn", "O", "Zn", "O", "Zn", "O", "Zn", "O", "Zn", "O", "Zn", "O", "Zn", "O", "Zn", "O", "Zn", "O", "Zn", "O", "Zn", "O", "Zn", "O", "Zn", "O", "Zn", "O", "Zn", "O", "Zn", "O", "Zn", "O", "Zn", "O", "Zn", "O", "Zn", "O", "Zn", "Zn", "Zn", "O", "O", "O", "Zn", "O", "Zn", "O", "Zn", "O", "Zn", "O", "O", "Zn", "O", "Zn", "V", "V", "Pt", "Pt", "Pt", "Pt", "Pt", "Pt", "Pt", "Pt", "Pt", "V", "Pt", "V", "V", "V", "Pt", "Pt", "Pt", "Pt", "Pt", "Pt", "V", "V", "Pt", "Pt", "Pt", "Pt", "Pt", "Pt"], "cartesian_positions_angstrom": [[-7.633, 3.125, -16.546], [-7.69, 0.544, -16.543], [-2.861, 0.5, -16.522], [-0.447, 1.825, -16.656], [-2.781, 3.132, -16.477], [-0.334, 4.446, -16.583], [-5.186, 1.79, -16.588], [-5.337, 4.4, -16.423], [-8.775, 1.767, -14.394], [-3.635, 4.393, -14.337], [-1.22, 3.233, -14.313], [-8.42, 4.407, -14.238], [-3.555, 1.794, -14.191], [-6.203, 2.63, -14.224], [-1.27, 0.455, -13.815], [-6.674, 0.545, -13.023], [-4.739, 3.102, -12.261], [-8.124, 2.934, -12.213], [-5.273, 5.134, -12.158], [-1.299, 0.557, -12.101], [-2.083, 2.522, -12.13], [-7.655, 0.97, -11.703], [-1.682, 3.147, -10.35], [-4.858, 3.15, -10.301], [-8.13, 3.294, -10.292], [-1.595, 5.115, -10.28], [-4.899, 5.17, -10.213], [-8.085, 5.226, -10.066], [-3.229, 0.548, -9.401], [-0.032, 2.575, -9.387], [-6.502, 2.581, -9.368], [-0.044, 0.605, -9.308], [-3.275, 2.529, -9.318], [-6.432, 0.615, -9.22], [-0.015, 3.215, -7.519], [-6.486, 3.215, -7.491], [-3.238, 5.189, -7.48], [-3.243, 3.209, -7.491], [-0.015, 5.193, -7.428], [-6.466, 5.187, -7.372], [-1.638, 0.614, -6.543], [-4.827, 0.615, -6.526], [-8.113, 0.616, -6.526], [-8.112, 2.596, -6.55], [-1.62, 2.592, -6.539], [-4.869, 2.592, -6.537], [-4.853, -0.003, -4.649], [-4.859, 3.244, -4.681], [-1.622, 0.001, -4.659], [-1.619, 3.245, -4.685], [-8.099, -0.004, -4.648], [-8.099, 3.242, -4.688], [-6.478, 2.62, -3.74], [-6.478, 0.64, -3.74], [-3.239, 2.62, -3.74], [-3.239, 0.64, -3.74], [0.0, 2.62, -3.74], [0.0, 0.64, -3.74], [-3.239, 0.008, -1.87], [-3.239, 3.253, -1.87], [0.0, 0.008, -1.87], [0.0, 3.253, -1.87], [-6.478, 0.008, -1.87], [-6.478, 3.253, -1.87], [-4.858, 2.62, -0.935], [-4.858, 0.64, -0.935], [-1.619, 2.62, -0.935], [-1.619, 0.64, -0.935], [-8.097, 2.62, -0.935], [-8.097, 0.64, -0.935], [-1.619, 0.008, 0.935], [-1.619, 3.253, 0.935], [-8.097, 0.008, 0.935], [-8.097, 3.253, 0.935], [-4.858, 0.008, 0.935], [-4.858, 3.253, 0.935], [-3.239, 2.62, 1.87], [-3.239, 0.64, 1.87], [0.0, 2.62, 1.87], [0.0, 0.64, 1.87], [-6.478, 2.62, 1.87], [-6.478, 0.64, 1.87], [0.0, 0.008, 3.74], [0.0, 3.253, 3.74], [-6.478, 0.008, 3.74], [-6.478, 3.253, 3.74], [-3.239, 0.008, 3.74], [-3.239, 3.253, 3.74], [-1.612, 2.617, 4.634], [-1.624, 0.647, 4.656], [-8.097, 2.603, 4.659], [-8.089, 0.623, 4.686], [-4.87, 2.617, 4.671], [-4.862, 0.635, 4.698], [-8.021, 5.172, 6.533], [-1.669, 5.251, 6.513], [-4.884, 5.24, 6.574], [-1.572, 3.275, 6.511], [-8.094, 3.197, 6.548], [-4.93, 3.248, 6.582], [-3.235, 2.709, 7.315], [-9.703, 0.599, 7.351], [-9.71, 2.569, 7.436], [-3.257, 0.716, 7.432], [-6.514, 2.517, 7.534], [-6.476, 0.556, 7.591], [-0.021, 5.244, 9.15], [-2.879, 2.917, 9.276], [-6.951, 3.238, 9.33], [-3.388, 0.904, 9.404], [-9.758, 3.041, 9.423], [-6.251, 5.09, 9.514], [-1.628, 2.946, 10.47], [-8.207, 2.924, 10.567], [-1.453, 0.376, 11.085], [-8.385, 0.566, 11.115], [-4.132, 4.616, 11.109], [-5.742, 1.691, 11.101], [-0.018, 3.623, 12.624], [-2.331, 2.129, 12.934], [-7.501, 2.146, 13.155], [-4.882, 3.226, 13.23], [-7.246, 4.721, 13.278], [-4.899, 0.68, 13.185], [-2.587, 4.689, 13.342], [-0.108, 0.933, 13.316], [-8.203, 3.476, 15.431], [-3.373, 3.471, 15.488], [-3.336, 0.948, 15.392], [-8.194, 0.85, 15.458], [-0.865, 4.778, 15.398], [-5.724, 4.737, 15.471], [-0.911, 2.187, 15.409], [-5.836, 2.12, 15.514], [-6.637, 0.841, 17.759], [-1.761, 0.877, 17.73], [-1.797, 3.497, 17.662], [-6.677, 3.488, 17.735], [-9.096, 2.166, 17.702], [-4.246, 2.149, 17.694], [-9.069, 4.78, 17.708], [-4.22, 4.767, 17.708]]}}], "notes_on_the_results": {"notes": ["at electron barriers under 0.37 eV the Fermi level is inside r²SCAN's own conduction band, whose electrons may hold the barrier up", "the search could add or remove atoms at the chemical potentials given, as if from a reservoir, and the interface energy includes what that gained; had the two crystals been their only source, with pure elements left over, the same cells would give 1.30 J/m², or less if those elements reacted in turn"]}, "run_times": ["structure search with the learned potential PET-MAD (142 atoms): 823 s on 16 vCPUs (AMD EPYC).", "r²SCAN relaxation in our DFT code (142 atoms): 207 s on 16 vCPUs (AMD EPYC).", "r²SCAN single point in our DFT code (142 atoms): 1,683 s on 16 vCPUs (Intel Xeon)."]}